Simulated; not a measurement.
{"formula": "Ca2(Cl2)(SO4)2", "space_group": "C2/m", "property": "Bader charges", "method": {"name": "r²SCAN, with Bader's analysis of the density", "program": "our DFT code", "known_error": "In our tests on over 100 crystals, our DFT code's and VASP's mean charges of an element differed by 0.01 e in the median, and by about 0.3 e at most, in perchlorates, where our DFT code's match a calculation with all the electrons."}, "notes": ["A Bader charge is not an oxidation state: in a salt it's usually smaller, and in an alloy it also counts how the atoms share the space.", "Our own script averages the atoms' charges, and gives any maximum of the density on a bond between two like atoms of a non-metal or metalloid to those atoms.", "The remaining notes are on the crystal's structure and ground state.", "The gap in r²SCAN is typically 20 to 30% too narrow, by our tests."], "values": {"mean_charges_e": {"Ca": 1.69, "S": 4.11, "Cl": 0.0, "O": -1.45}, "mean_basin_volumes_Å3": {"Ca": 12.8, "S": 3.4, "Cl": 27.8, "O": 16.4}}, "structure": {"cell": {"a": 11.053, "b": 6.241, "c": 6.553, "beta": 100.75}, "sites": [["Ca", "4i", 0.2023, 0, 0.3158], ["S", "4i", 0.139, 0, 0.7539], ["Cl", "4i", 0.4836, 0, 0.8459], ["O", "4i", 0.0061, 0, 0.7442], ["O", "4i", 0.2052, 0, 0.969], ["O", "8j", 0.1762, 0.1894, 0.6393]], "relaxed_in": "r²SCAN", "starting_structure": "a calculated one from the Alexandria database"}, "ground_state": {"method": "r²SCAN", "program": "our DFT code", "energy_above_hull_meV_per_atom": 78, "magnetic_order": "none"}, "run_times": {"this_property": ["Our DFT code, r²SCAN single point with Bader charges (14 atoms, 180 k-points): 30 s on 4 vCPUs (Intel Xeon)."]}}